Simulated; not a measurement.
{"formula": "SrAs", "space_group": "P-62m", "property": "point defect", "of": {"defect": "Ge on As's site", "site": ["As", "4h", "1/3", "2/3", 0.2076]}, "method": {"name": "r²SCAN+rVV10 supercell at one k-point, searched from several starting structures in PBEsol, corrected for its size, and set against HSE06's band edges", "program": "VASP 6.6.1, with our DFT code for the band edges and the permittivity, and pydefect 0.10.1 for the correction", "known_error": "Twenty-four acceptors' levels were 0.26 eV from measured ones on average, and mostly too deep; formation energies were 0.5 eV off for Schottky and Frenkel pairs, nearly all in halides, and a like calculation of neutral oxygen vacancies was 0.8 eV off."}, "notes": ["Charges from +3 to −1 were calculated, in a supercell of 48 atoms whose images lie 10.3 Å apart. There, at one mean-value k-point, away from Γ, VASP relaxed 15 defect structures with PBEsol, and then, with r²SCAN+rVV10, the best at each charge that the defect held. A relaxation stops, often at its first step in the second functional, once it is predicted to gain under 4 meV more in the first or 8 meV in the second, and that gain is counted. One that runs out of steps may have up to 50 meV left. The size correction (after Kumagai and Oba) uses a static permittivity of 9.4 to 15.6 by axis. Of two sites it is on the one that is lowest at a charge of −1, by 0.00 eV in PBEsol. Its other charges were started only there, and on another site its levels may differ.", "Each charge's spin was chosen at a k-point that splits degenerate levels, and in PBEsol unless another came close there, so a higher one may be the true one. Only the nearest neighbours are listed, so longer bonds may be left out."], "caution": "Some of these results are doubtful; see the notes after them.", "structure": {"cell": {"a": 8.268, "c": 6.188}, "sites": [["Sr", "3f", 0.3116, 0, 0], ["Sr", "3g", 0.646, 0, 0.5], ["As", "2e", 0, 0, 0.298], ["As", "4h", "1/3", "2/3", 0.2076]], "relaxed_in": "r²SCAN+rVV10", "starting_structure": "a calculated one from the Materials Project"}, "values": {"host_band_gap_eV": 0.65, "stable_charges": null, "transition_levels": [{"charges": "+1/0", "above_valence_band_eV": null, "below_conduction_band_eV": null}, {"charges": "0/-1", "above_valence_band_eV": null, "below_conduction_band_eV": null}], "formation_energy_with_fermi_level_at_valence_band_top_eV": {"+1": 1.23, "0": null, "-1": 2.15}, "formation_energy_with_fermi_level_in_mid_gap_eV": null, "growth_for_these_energies": {"favours_the_defect": "most", "chemical_potentials_from_elements_at_0_K_eV": {"Ge": -0.38, "As": -0.72}, "in_equilibrium_with": ["solid Sr₅As₄ (structure by analogy)", "solid Sr₄GeAs₄ from the Materials Project"]}, "unpaired_electrons": {"+1": 2, "-1": 0}}, "ground_state": {"method": "r²SCAN+rVV10", "program": "our DFT code", "energy_above_hull_meV_per_atom": 0, "magnetic_order": "none"}, "notes_on_the_results": {"notes": ["Aligned by the mean electrostatic potential, HSE06's valence-band top lies 0.21 eV below r²SCAN+rVV10's, and its conduction-band bottom 0.15 eV above r²SCAN+rVV10's, whose gap is 0.30 eV with the supercell's settings. Unless it is said below, a deep level stays put while those edges move, so its depth changes by that edge's shift.", "The level (0/−1) isn't given: a further electron may well be held like the one before it, but this method can't show how deeply. Whatever that state's energy, the charges +1 and −1 cross 0.46 eV above the valence-band top and 0.20 eV below the conduction-band bottom, so the donor level is at least that deep. The charge of −1 may not be stable at all, since the state at a charge of 0 may lie lower.", "At a charge of −1, it has 1 As at 2.57 Å and 3 Sr at 3.12 Å, where As had 1 As at 2.57 Å and 3 Sr at 3.13 Å. At a charge of +1, with two unpaired electrons and 45% of the atoms' spin on one Ge, it has 1 As at 2.40 Å and 3 Sr at 3.22 Å, where As had 1 As at 2.57 Å and 3 Sr at 3.13 Å.", "Not every starting structure settled in the search for a distortion that traps a hole at a charge of −1, so a lower state at a charge of 0 may have been missed.", "These further numbers aren't settled. A state at a charge of 0 isn't counted, since a carrier might trap itself more deeply. If it is counted, then by r²SCAN+rVV10's own states, at +3, +2, +1, 0 and −1, (+1/0) lies 0.24 eV above the valence-band top. The formation energy in mid-gap is then 1.47 eV, under the conditions of growth that favour the defect most.", "There is only a bound on the energy at a charge of 0, so the levels on either side aren't settled, and nor is the energy in mid-gap.", "These numbers aren't settled, and are only for information. The charges that came out stable are +1 and −1. With the Fermi level at the valence-band top, the formation energy came out at 2.38 eV at a charge of +3 and 1.86 eV or less at 0. A bound isn't a run's energy, but that of the next charge with a weakly bound carrier added. Counted from the valence-band top, the runs put the level (+1/−1) at 0.46 eV. In mid-gap the formation energy came out at 1.56 eV.", "The remaining notes are on the crystal's structure and ground state.", "In r²SCAN+rVV10, a gap as narrow as this crystal's is often half the real one, or less."]}, "run_times": {"this_property": ["Our DFT code, r²SCAN single point, 2 runs (12 atoms): 14 s (36 k-points) and 22 s (150 k-points) on 4 vCPUs (AMD EPYC).", "Our DFT code, r²SCAN single point with band energies (12 atoms, 80 k-points, bands at 64 k-points): 15 s on 16 vCPUs (AMD EPYC).", "Our DFT code, r²SCAN single point with band energies, 3 runs (12 atoms, 80 k-points): from 16 s (bands at 6 k-points) to 21 s (bands at 12 k-points) on 4 vCPUs (AMD EPYC), summing to 54 s.", "Our DFT code, HSE06 single point with band energies (12 atoms, 80 k-points, bands at 1 k-point): 72 s on 16 vCPUs (AMD EPYC).", "Our DFT code, r²SCAN DFPT Γ-point phonons, permittivity and Born charges with their ground state (12 atoms, 80 k-points, 252-point k-mesh for the density and further k-points of its own for the field's response): 2.8 min on 16 vCPUs (AMD EPYC).", "pydefect, finite-size charge corrections, 17 runs: 2 to 3 s each on 4 vCPUs, summing to 38 s.", "Its runs, timed or not, include those on the perfect crystal, and any on an element, but not those behind its hull of competing phases."]}}